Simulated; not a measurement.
{"step": "Ru(dmbd)(CO)3* → Ru(CO)3* + dmbd*", "covered_by": "Ru*, 36 in the cell, or 22.3 a nm²", "abbreviations": {"dmbd": "2,3-dimethylbutadiene, C6H10"}, "face": "RuAl(100)", "about": "Part of a network of reactions for the thermal atomic layer deposition of RuAl on itself. The slab was cut from the crystal at rev-vdW-DF2's lattice (a = 2.993 Å), and is 8.8 Å thick, with its lowest 57% of atoms held and Al outermost. In rev-vdW-DF2 it had the lowest surface energy of 8 endings of 5 low-index faces that aren't polar, each in its smallest cell, at chemical potentials midway between those of the film's equilibria with its two neighbouring solids. In rev-vdW-DF2's tests of this slab with Cl, CO and an adatom, a finer k-mesh than the energies' moved an energy of adsorption by up to 0.02 eV (0.9%), a wider cell (where the site was the same) by 0.02 eV (0.9%), and more held layers by 0.02 eV (1.2%), where the percentages are of those energies' mean size.", "method": "Plane-wave PAW DFT in our DFT code. rev-vdW-DF2 made the structures and vibrations, from starts that learned potentials proposed, and r²SCAN+rVV10, optB88-vdW and RPBE are single points on those structures. optB88-vdW is close kin to rev-vdW-DF2, so their agreement shows little. RPBE has no dispersion, so it binds large fragments too weakly, to the slab and to each other. A star marks what is adsorbed. Energies are electronic, with no zero-point energy unless they say so. PET-MAD ran with D3 dispersion. The slab is Al72Ru54, with its lowest 72 atoms held, in a cell of 1.61 nm² by 30 Å, with a dipole correction. Its k-mesh is 2×2 shifted for structures and 3×3 for energies, which are extrapolated from a Gaussian smearing of 0.2 eV. Each energy had a search for lower electronic states. rev-vdW-DF2's also tested for a magnet, and the other methods have spin only where it found one. In a bond or a structure the slab's atoms are marked (s) and the layer's (l), and z is from the slab's highest atom under the layer alone. Atoms count as bonded within 1.22 times the sum of their covalent radii plus 0.1 Å, and hollows of different stacking aren't told apart. Wavenumbers are with the slab held still, so by the reduced mass the stretch of a bond to one of its atoms is too low, by up to about half where that atom is much the lighter. The layer is held still too, so the stretch of a heavy atom's bond to one of its light atoms can be several times too low. The layer serves as the surface. Its atoms stay near their places in the lowest arrangement found in which all touch the slab, and none of the slab's moves by over about 1.8 Å. Each energy is taken against that layer alone. Whatever the equation names is added to the whole layer. Whether such a layer would form, or last at a process's temperature, isn't tested here. Each reactant and product is at its lowest found, in a cell of its own with the whole layer.", "the_layer_alone_in_rev-vdW-DF2": {"copies_by_their_bonds": {"Ru to 4 Al and 1 Ru": 18, "Ru to 1 Al": 10, "no bond to the slab": 8}, "contacts_of_bonding_length_between_copies": {"Ru–Ru": 124}}, "search": "The learned potential PET-MAD began 32 scans, and refined the lowest. DFT tried 3 of its lowest paths, and a lower one may exist. Moves between sites are taken to be faster than the step.", "known_errors": ["Against 15 barriers of small molecules on Ru, Rh, Ir and NiAl, derived from measurements (three are those of functionals that match molecular beams, one of them RPBE), the mean absolute error was 0.41 eV (46% of the mean size) in rev-vdW-DF2, 0.50 (55%) in r²SCAN+rVV10, 0.35 (39%) in optB88-vdW and 0.16 (18%) in RPBE. On average rev-vdW-DF2 put the 7 from the gas 0.56 eV (77%) too low, the 5 splittings on the surface 0.29 eV (31%) too low and the 3 recombinations 0.28 eV (22%) too high. In rev-vdW-DF2, 29 differences between them of over 0.2 eV (0.87 on average) were 58% off, and 86% had the right sign. So rev-vdW-DF2 missed our pass mark (0.2 eV and 25%, with differences under 50% off and 85% right in sign). RPBE met it. Trends between faces are barely tested. No measured case had a halogen, a precursor or a large ligand, or was on Mo or a silicide.", "In all 26 whole reactions that were checked against tabulated enthalpies (of metal halides, carbonyls and RuO₄), all four methods put the way from the gaseous precursor to the film too far uphill, by a mean 1.6 to 1.9 eV a molecule (47% to 57% of the mean size). Their spread doesn't show this error, and how it's shared among the steps is unknown.", "That check is of clean faces. Among spectators only two values were checked, water's binding among O on Ru and CO's barrier to burning among O on Rh (with 0.44 of a layer, against the measured 0.5), and the mean absolute error was 0.18 eV (20% of the mean size) in rev-vdW-DF2, 0.33 (37%) in r²SCAN+rVV10, 0.18 (21%) in optB88-vdW and 0.27 (30%) in RPBE. These are too few for a pass.", "A lower arrangement may exist. A fragment that is no step's reactant has seldom had such a start.", "Of 161 random states and tops on covered faces, a search twice as long from another seed found one lower by over 0.1 eV for 29 (18%), by 1.12 eV at most, and only a higher one for 25. It found one for 1 of the 2 that had none.", "In 14 random cases with no spin in the narrower cells, VASP's r²SCAN+rVV10 gave the saddles' heights over their two ends within 0.008 eV of this program's on average (1.0% of their mean size), and 0.04 eV at worst."], "outcome": "In DFT a rough band between a minimum of the reactants and one of the products showed no saddle above both, so the top is the highest minimum on it.", "top_above_the_reactants_eV": {"covered": {"rev-vdW-DF2": 0.14, "r²SCAN+rVV10": 0.2, "optB88-vdW": 0.23, "RPBE": 0.57, "range": "0.43 eV, 151% of their mean size (0.09 eV without RPBE)"}, "clean": {"r²SCAN+rVV10": 0.56, "RPBE": 0.41}}, "top_above_the_free_molecule_eV": {"covered": {"rev-vdW-DF2": -5.29, "r²SCAN+rVV10": -5.29, "optB88-vdW": -5.03, "RPBE": -2.2, "range": "3.09 eV, 69% of their mean size (0.26 eV without RPBE)", "signs": "agree"}, "clean": {"r²SCAN+rVV10": -0.82, "optB88-vdW": -1.06, "RPBE": 0.55}}, "rise_of_the_top_from_the_clean_face_eV": {"r²SCAN+rVV10": -4.47, "optB88-vdW": -3.97, "RPBE": -2.75, "signs": "agree"}, "rates": {"about": "By transition-state theory, at kT/h over the highest in free energy of the top and the two sides, with no tunnelling, diffusion or count of equivalent paths. Where two fragments meet, a constant is per site, and is to be multiplied by both coverages. The adsorbate's atoms vibrate harmonically on a rigid slab, with imaginary modes and those under 50 cm⁻¹ raised to that, which understates the entropy of what is loosely bound. They leave out the layer's own vibrations and the entropy of its arrangements. The products apart have no energy here, so no rise to them is counted.", "°C": [200, 300, 400], "forward": {"rev-vdW-DF2_zero_point_change_to_the_top_eV": -0.06, "rev-vdW-DF2_prefactor_over_the_top_at_300_°C_per_s": "1.2e+13", "log10_rate_constant_per_s": {"rev-vdW-DF2": [12.1, 12.4, 12.5], "r²SCAN+rVV10": [11.4, 11.8, 12.1], "optB88-vdW": [11.1, 11.6, 11.9], "RPBE": [7.6, 8.6, 9.4], "range": [4.5, 3.8, 3.1], "range_without_RPBE": [1.0, 0.8, 0.6]}}, "from_the_gas": {"about": "Of an ideal gas that is trapped at every collision, and then either leaves or takes this step, on 15 sites a nm².", "collisions_per_site_and_s_at_10_Pa": [4900.0, 4500.0, 4100.0], "log10_chance_per_collision": {"rev-vdW-DF2": [0.0, 0.0, 0.0], "r²SCAN+rVV10": [0.0, 0.0, 0.0], "optB88-vdW": [0.0, 0.0, 0.0], "RPBE": [0.0, 0.0, 0.0], "range": [0.0, 0.0, 0.0], "range_without_RPBE": [0.0, 0.0, 0.0]}}}, "in_rev-vdW-DF2": {"apart": {"Ru(dmbd)(CO)3*": "Ru to 4 Ru; C to 1 Ru (×3); H to 1 Ru; C to 2 Ru; O to 1 Ru"}, "along_the_path": {"before": {"eV_against_the_top_on_the_structures_mesh": 0.0, "parting_Ru1–C5_Å": 2.41, "bonded": "Ru to 5 Ru; C to 1 Ru (×4); H to 1 Ru; C to 3 Ru; O to 2 Ru"}, "top": {"eV_against_the_top_on_the_structures_mesh": 0.0, "parting_Ru1–C5_Å": 2.41, "bonded": "Ru to 5 Ru; C to 1 Ru (×4); H to 1 Ru; C to 3 Ru; O to 2 Ru"}, "after": {"eV_against_the_top_on_the_structures_mesh": -0.2, "parting_Ru1–C5_Å": 3.09, "bonded": "Ru to 5 Ru; C to 2 Ru; H to 1 Ru; C to 1 Ru (×4); C to 4 Ru; O to 1 Ru"}}, "at_the_top": {"bonds_to_the_slab_Å": {"Ru1–Ru(l)": [2.63, 2.66, 2.7, 2.79, 2.87], "C2–Ru(l)": [2.07], "H4–Ru(l)": [2.0], "C10–Ru(l)": [2.2], "C11–Ru(l)": [2.09], "C18–Ru(l)": [1.97], "C20–Ru(l)": [2.13, 2.15, 2.16], "O21–Ru(l)": [2.31, 2.32]}, "own_bonds_Å": {"C2–H4": 1.17, "Ru1–C5": 2.41, "C2–C5": 1.49, "C5–C6": 1.53, "C5–C10": 1.5, "C10–C11": 1.5, "C10–C14": 1.52, "Ru1–C18": 2.17, "C18–O19": 1.18, "Ru1–C20": 2.18, "C20–O21": 1.32, "Ru1–C22": 1.88, "C22–O23": 1.16}, "bader_charge_e": -1.41, "bader_charges_e": {"Ru1": 0.45, "C2": -0.19, "C5": -0.07, "C6": 0.03, "C10": -0.09, "C11": -0.19, "C14": 0.02, "C18": 0.71, "O19": -1.11, "C20": 0.16, "O21": -1.05, "C22": 0.93, "O23": -1.11}, "work_function_eV": {"the_layer_alone": 5.03, "with_it": 4.94}, "moment_of_the_cell_μB": {"the_layer_alone": 4.89, "with_it": 1.23}, "wavenumbers_cm-1": "57 64 72 95 106 127 132 143 152 190 195 222 233 272 283 295 303 325 342 350 381 399 407 424 429 450 466 472 479 483 508 549 567 603 647 693 866 938 954 967 979 987 1011 1065 1081 1087 1125 1172 1241 1318 1343 1356 1372 1413 1424 1434 1451 1781 1960 2224 2852 2886 2900 2929 2957 2960 3011 3042 3058", "structure_Å": "Ru1 0.00 0.00 4.33; C2 0.67 2.87 5.01; H3 -0.16 3.27 5.60; H4 1.45 3.74 4.99; C5 1.25 1.62 5.60; C6 0.85 1.44 7.06; H7 -0.23 1.56 7.20; H8 1.36 2.22 7.65; H9 1.15 0.47 7.47; C10 2.68 1.29 5.28; C11 3.67 2.39 5.09; H12 3.38 3.38 5.48; H13 4.66 2.11 5.50; C14 3.27 0.13 6.07; H15 2.60 -0.73 6.15; H16 3.53 0.47 7.09; H17 4.21 -0.21 5.60; C18 -1.92 0.69 5.05; O19 -2.37 0.95 6.12; C20 1.60 -1.28 3.59; O21 2.40 -2.14 4.19; C22 -0.13 -1.13 5.82; O23 -0.21 -1.86 6.71; Ru(l) -0.03 0.52 1.58; Ru(l) 0.01 2.58 3.07; Ru(l) -2.28 0.65 3.11; Ru(l) 2.26 0.73 3.19; Ru(l) -0.11 -2.03 2.55; Ru(l) 1.86 4.47 3.18; Ru(l) 4.09 2.62 3.06; Ru(l) 2.26 -1.34 1.53; Ru(l) 4.31 -1.28 3.19; Ru(l) 2.10 -3.83 2.64"}}, "notes": ["Ru(dmbd)(CO)3* is bound differently on the clean face (Ru to 1 Al; C to 1 Al; O to 1 Al (×2)), so the two faces' values are of unlike states.", "On the clean face, the reactants are still whole on both sides of the saddle, so it only changes how they're bound.", "The two faces' tops are bound in unlike ways, so their difference includes a change of path."], "doubts": ["Some of these results are doubtful; see the notes after them."], "notes_on_the_results": {"doubts": ["Ru(dmbd)(CO)3* has a moment in r²SCAN+rVV10 that differs from rev-vdW-DF2's by over 2 μB, so that energy may include the slab's own magnetism.", "In rev-vdW-DF2 1 of 4 starts of Ru(dmbd)(CO)3* didn't stay as they were. The lowest of those became Ru(dmbd)(CO)2* + CO*, 0.57 eV below the given state, which may be short-lived.", "On PET-MAD 16 of 112 starts of Ru(dmbd)(CO)3* broke up, so it may split as it lands. Its state is only the lowest that stayed whole.", "The top moves distant atoms of the slab or the layer by up to 0.41 Å, so its energy may include a change of the face itself.", "The top has a moment in r²SCAN+rVV10 and RPBE that differs from rev-vdW-DF2's by over 2 μB, so that energy may include the slab's own magnetism.", "The layer alone has a moment in r²SCAN+rVV10 and RPBE that differs from rev-vdW-DF2's by over 2 μB, so that energy may include the slab's own magnetism."]}, "run_times": ["a search for a fragment's layers with the learned potential PET-MAD (164 atoms): 3,886 s on 16 vCPUs (AMD EPYC).", "anneals by molecular dynamics, and relaxations with a learned potential, and not DFT (162 atoms): 92 s on one shared H100.", "relaxations with a learned potential, and not DFT (162 atoms): 1 s on one shared H100.", "rev-vdW-DF2 relaxation of a slab in our DFT code, 4 runs (162 atoms): 702 to 1,100 s each on 16 vCPUs (AMD EPYC, Intel Xeon).", "rev-vdW-DF2 single point on a slab in our DFT code, with a search for lower electronic states, 3 runs (162 to 185 atoms): 1,925 to 6,547 s each on 32 vCPUs (AMD EPYC, Intel Xeon).", "a search for a fragment's poses with the learned potential PET-MAD (185 atoms): 2,442 s on 16 vCPUs (AMD EPYC).", "a search for a step's saddles with the learned potential PET-MAD (185 atoms): 4,372 s on 16 vCPUs (Intel Xeon).", "a run of our DFT code that needed more memory (185 atoms): 27,019 s on 16 vCPUs (AMD EPYC).", "rev-vdW-DF2 search for a saddle and its ends in our DFT code, with the learned potential PET-MAD choosing the steps (185 atoms): 10,169 s on 32 vCPUs (AMD EPYC).", "r²SCAN+rVV10 single point on a slab in our DFT code, with a search for lower electronic states, 2 runs (162 to 185 atoms): 793 to 2,232 s each on 32 vCPUs (AMD EPYC, Intel Xeon).", "optB88-vdW single point on a slab in our DFT code, with a search for lower electronic states, 2 runs (162 to 185 atoms): 394 to 1,000 s each on 32 vCPUs (AMD EPYC).", "RPBE single point on a slab in our DFT code, with a search for lower electronic states, 2 runs (162 to 185 atoms): 288 to 568 s each on 32 vCPUs (AMD EPYC).", "rev-vdW-DF2 single point on a slab in our DFT code, with a search for lower electronic states (162 atoms): 804 s on 16 vCPUs (Intel Xeon).", "rev-vdW-DF2 force constants of an adsorbate by finite differences in our DFT code, 4 runs (185 atoms): 3,422 to 11,402 s each on 16 vCPUs (AMD EPYC, Intel Xeon)."]}